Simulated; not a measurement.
{"property": "capture of carriers at a defect's level", "host": "α-Al₂O₃", "formula": "Al2O3", "space_group": "R-3c", "defect": "F on a site of O next to Hf on a site of Al", "symbol": "F_O–Hf_Al", "level": "(0/-1)", "method": "Every value is calculated by DFT, and not measured, in our plane-wave PAW DFT code. Each is under its method's name: the screened hybrid HSE06; DD-r²SCAN, which is r²SCAN with a share of 1/ε∞ = 0.322 of unscreened exact exchange; the middle-range hybrid HISS; or plain r²SCAN, whose gap is too narrow. The cell has 190 sites, on r²SCAN's lattice, with one mean-value k-point and smooth cutoffs centred on 510 eV (HSE06 and HISS) and 570 eV (DD-r²SCAN and r²SCAN). Each charge's start came from a search of many sites, shapes and spins in r²SCAN and HSE06, on an earlier build. HSE06 relaxed those starts. To find two states that a downhill path joins, one charge's structure is then given the other charge and relaxed. Each method relaxed both states at those spins, and followed each along the line through the minima, with closed shells kept unpolarised. Lower electronic states were searched for at both minima's structures, and not at the other points. The points take a looser SCF tolerance than the default, which moved a test's energy by under 0.2 meV. Where the carrier leaves its orbital on the defect, the difference of the two curves is extended as a straight line. Levels have Kumagai and Oba's correction (Phys. Rev. B 89, 195205), and count from that method's own band edges. The ions beyond the cell are added, as a second vibration that a point charge displaces, to the relaxation energies, Huang–Rhys factors, light, barriers and cross-sections. Cross-sections follow Alkauskas, Yan and Van de Walle (Phys. Rev. B 90, 075202), on each method's anharmonic curves. All take HSE06's electron–phonon coupling with the bands within 26 meV of the edge, uncorrected for the cell's charge, and a point charge's Sommerfeld factor at HSE06's harmonic mean mass. That analysis is by our own code. There is no spin–orbit coupling, dispersion term, vibrational entropy or narrowing of the gap by vibrations.", "lab_check": {"result": "This kind missed most of the marks that were set before it was compared with measurements. Only its levels passed. The figures are HSE06's, mostly for Si, Ge and GaN, and no gate oxide or silicon nitride was checked.", "levels": "Passed in HSE06 and DD-r²SCAN, and missed in the other two. 55 of 57 were found, and missed by 0.13 eV on average (10% of the gap), and by up to 0.67. DD-r²SCAN's missed by 0.13, HISS's by 0.18 and r²SCAN's by 0.28. Differences within a host missed by 0.14 eV, which is 90% of their mean size, though those over 0.2 eV had the right sign in 93% of pairs. The only three in oxides (Ga₂O₃ and ZnO) were all about 0.4 eV too shallow (34 to 71% of their depth). HSE06's gaps of GaN and AlN are 8% too narrow, and the other hybrids' 5 to 16% too wide. Oxides' gaps may be further off.", "relaxation_energies": "Missed. 20 were too large by 0.17 eV on average (53% of the measured mean), as an offset and not a factor, and the other hybrids' were larger still. In GaN about 0.07 eV of that comes from how the measured ones are defined. Changes within a host were good to 28%, and those over 0.1 eV had the right sign in 96% of pairs. Ten phonon energies were 37% too low, largely as they leave out the ions beyond the cell.", "light": "Missed. All 16 energies were too low, by 0.45 eV on average (17%; DD-r²SCAN's missed by 12% and HISS's by 11%) and by up to 1.3 in ZnO, though changes over 0.2 eV within a host all had the right sign. Ten widths in GaN were within 11% on average, but their order was unreliable.", "cross_sections": "Missed badly. 30 of 44 got a value. The 16 that release under three times their relaxation energy were off by a median factor of 10, and by up to 10⁵. The other 14 were off by a median factor of about 6,000, and by up to 10¹⁰ or more, nearly all too low, as were all 7 at attractive centres.", "barriers": "Missed. The cross-sections' own had a value for only 11, which missed by 0.02 eV on average, or as much as their size. Of the 16 classical barriers on the curves, 8 were under 0.1 eV, and the rest were 0.12 to 2.3 eV. So a high barrier or a small cross-section here doesn't show that the real capture is slow."}, "known_error": "A random sample, of 69 levels of 25 defects, was repeated in HSE06 in a cell about twice as large, at one k-point. In gaps over 2 eV the levels moved by 0.3% of the gap on average, the relaxation energies by 1.5% of their mean and the barriers by 5% of theirs. In narrower gaps those were 1.3%, 7% and 27%, the last mostly in a few cases. Cross-sections typically moved under twofold, but at worst by over 10⁵ (in Ge). By the later, fuller set of those repeats, about one in nine distances between the minima, and one in seven Huang–Rhys factors, moved by 10% or more. Searching 26 crossings in all coordinates changed their barriers by about 20% of their mean, and lowered 5 by over 0.1 eV. In a small cell, VASP's HSE06 repeated 172 sums of the two relaxation energies to 0.3% of their mean in the wider gaps, and to 0.5% in the narrower. In one more it ended in another electronic state, and was 55% higher. A barrier that rests on an extended curve is rough. Searching 61 defects again, with three times the random moves, found a lower state at 7 of their 183 stable charges (4%).", "definitions": "Q is the mass-weighted distance along the straight line from the higher charge's minimum (x = 0) to the lower's (x = 1). A charge's relaxation energy is its energy at the other's structure above its own minimum. Its phonon energy is from the cell's curvature along Q about that minimum, and its Huang–Rhys factor counts the phonons in its relaxation. A barrier on the curves is the least classical energy at which the two states meet, with the carrier at its band's edge. Tunnelling or a crossing off the line can make a real activation energy far lower, and a repulsive centre's field adds to it. Marcus's is (released − λ)²/4λ, for the mean relaxation energy λ, where the two are within twofold. A capture is inverted if it releases more than the final charge's relaxation energy. Light's energies are vertical ones, between the level and that band's edge. They're given where they lie in the gap and both charges keep the carrier on the defect, and don't show that it glows. A width is at half height, for a Gaussian. It takes one vibration along the line for all those in the cell, and so is narrower than they would give wherever soft and stiff ones both take part. A cross-section is for direct capture by many phonons alone, into one final structure, and is the coefficient over √(3kT/m), with the density-of-states mass. It leaves out capture through excited or hydrogen-like states, other vibrations, Auger capture and light, so a real one can be far larger. The carrier is taken to be in its band, though many oxides trap holes by themselves. A host's atom between the sites, with an empty site beside it, has sometimes just swung aside by about 1 Å, with its bonds whole. A small v is a vacancy.", "notes_with_values_in_HSE06_unless_they_name_another_method": ["Some of these results are doubtful; see the notes after them."], "band_gap_eV": {"HSE06": 8.11, "DD-r²SCAN": 10.15, "HISS": 9.45, "r²SCAN": 7.15}, "level_above_valence_band_eV": {"HSE06": 6.54, "DD-r²SCAN": 7.63, "HISS": 7.27, "r²SCAN": 5.71}, "distance_between_the_minima_u½Å": {"HSE06": 2.69, "DD-r²SCAN": 2.35, "HISS": 2.42, "r²SCAN": 2.86}, "longest_move_of_an_atom_Å": {"HSE06": 0.35, "DD-r²SCAN": 0.3, "HISS": 0.31, "r²SCAN": 0.37}, "part_of_each_relaxation_energy_from_ions_beyond_the_cell_eV": 0.39, "states": [{"charge": 0, "net_spin_μB": 0, "structure_in_HSE06": "One F lies between the sites, with 1 Al at 1.70 Å and 1 Hf at 2.03 Å. One Hf lies on a 6-fold site of Al, with 5 O at 2.02 to 2.26 Å and 1 F at 2.03 Å. A 4-fold site of O is empty, 1.14 Å from the F and 1.61 Å from the Hf. Those two atoms are 2.03 Å apart.", "relaxation_energy_eV": {"HSE06": 1.44, "DD-r²SCAN": 1.41, "HISS": 1.44, "r²SCAN": 1.47}, "phonon_energy_meV": {"HSE06": 37, "DD-r²SCAN": 40, "HISS": 40, "r²SCAN": 36}, "Huang_Rhys_factor": {"HSE06": 32.0, "DD-r²SCAN": 29.0, "HISS": 30.0, "r²SCAN": 34.0}}, {"charge": -1, "net_spin_μB": 1, "structure_in_HSE06": "One F lies between the sites, with 2 Al at 1.76 to 2.21 Å, 1 Hf at 2.11 Å and 4 O at 2.20 to 2.27 Å. One Hf lies 0.35 Å from a 6-fold site of Al, with 5 O at 2.05 to 2.38 Å and 1 F at 2.11 Å. A 4-fold site of O is empty, 1.45 Å from the F and 1.51 Å from the Hf. Those two atoms are 2.11 Å apart.", "relaxation_energy_eV": {"HSE06": 1.19, "DD-r²SCAN": 1.21, "HISS": 1.21, "r²SCAN": 1.2}, "phonon_energy_meV": {"HSE06": 33, "DD-r²SCAN": 37, "HISS": 36, "r²SCAN": 33}, "Huang_Rhys_factor": {"HSE06": 27.0, "DD-r²SCAN": 26.0, "HISS": 26.0, "r²SCAN": 28.0}}], "electron_capture": {"reaction": "F_O–Hf_Al(0) + e⁻ → F_O–Hf_Al(-1)", "centre": "neutral", "energy_released_eV": {"HSE06": 1.57, "DD-r²SCAN": 2.52, "HISS": 2.17, "r²SCAN": 1.44}, "barrier_on_the_curves_eV": {"HSE06": 0.04, "r²SCAN": 0.02}, "Marcus's_barrier_eV": {"HSE06": 0.01, "DD-r²SCAN": 0.28, "HISS": 0.14, "r²SCAN": 0.0}, "emitted_light_eV": {"HSE06": 0.38, "DD-r²SCAN": 1.31, "HISS": 0.96, "r²SCAN": 0.24}, "its_width_at_0_K_eV": {"DD-r²SCAN": 0.61, "HISS": 0.6}, "absorbed_light_that_frees_the_carrier_eV": {"HSE06": 3.01, "DD-r²SCAN": 3.93, "HISS": 3.61, "r²SCAN": 2.91}, "direct_multiphonon_cross_section_at_300_K_cm²": {"HSE06": 3.4e-17, "DD-r²SCAN": 2e-20, "HISS": 6.3e-19, "r²SCAN": 6.5e-17}, "its_range_among_the_hybrids_in_decades": 3.2, "in_HSE06": {"coupling_eV_per_u½Å": 0.0031, "coupling_taken_at": "F_O–Hf_Al(-1)", "Sommerfeld_factor_at_300_K": 1.0, "coefficient_at_300_K_cm³_per_s": 6.5e-10, "cross_section_cm²": {"150 K": 4.3e-17, "450 K": 3.1e-17}, "its_activation_energy_near_300_K_eV": -0.01}}, "hole_capture": {"reaction": "F_O–Hf_Al(-1) + h⁺ → F_O–Hf_Al(0)", "centre": "attractive", "energy_released_eV": {"HSE06": 6.54, "DD-r²SCAN": 7.63, "HISS": 7.27, "r²SCAN": 5.71}, "barrier_on_the_curves_eV": {"HSE06": "over 2.5", "DD-r²SCAN": "over 2.5", "HISS": "over 2.5", "r²SCAN": "over 2.5"}, "Marcus's_barrier_eV": {"HSE06": "over 2.5", "DD-r²SCAN": "over 2.5", "HISS": "over 2.5", "r²SCAN": "over 2.5"}, "emitted_light_eV": {"HSE06": 5.1, "DD-r²SCAN": 6.22, "HISS": 5.83, "r²SCAN": 4.24}, "its_width_at_0_K_eV": {"HSE06": 0.66, "DD-r²SCAN": 0.68, "HISS": 0.68, "r²SCAN": 0.65}, "absorbed_light_that_frees_the_carrier_eV": {"HSE06": 7.73, "DD-r²SCAN": 8.84, "HISS": 8.48, "r²SCAN": 6.91}, "doubts_on_the_cross_section": "In HSE06 the capture releases over three times its relaxation energy, where one vibration gives far too little, and other routes usually take over. An attractive centre often captures much faster through its hydrogen-like states.", "direct_multiphonon_cross_section_at_300_K_cm²": {"HSE06": "under 1e-24", "DD-r²SCAN": "under 1e-24", "HISS": "under 1e-24", "r²SCAN": "under 1e-24"}, "in_HSE06": {"coupling_eV_per_u½Å": 0.014, "coupling_taken_at": "F_O–Hf_Al(0)", "Sommerfeld_factor_at_300_K": 15.0}}, "agreement_between_methods": {"the_level_lies": {"in the gap's upper half": "HSE06, DD-r²SCAN, HISS and r²SCAN"}, "the_lower_barrier_on_the_curves_is": {"the electron's": "HSE06, DD-r²SCAN, HISS and r²SCAN"}, "the_electron's_capture_is": {"inverted": "HSE06, DD-r²SCAN, HISS and r²SCAN"}, "the_hole's_capture_is": {"inverted": "HSE06, DD-r²SCAN, HISS and r²SCAN"}, "range_of_λ_among_the_hybrids_as_percent_of_its_mean": 1}, "atoms_in_HSE06": {"orbital_that_takes_the_carrier": "By Löwdin's projections at x = 0.5 and one k-point, which can make like atoms differ, it has 66% on Hf1 (mostly d), and 1% on the half of the atoms that is furthest from the defect.", "bonds_and_near_distances_that_change_most_Å_from_0_to_-1": ["Al4–F1 2.595 → 2.212", "Al1–O10 1.805 → 1.927", "O6–Hf1 2.263 → 2.377", "F1–Hf1 2.029 → 2.109", "O9–Al5 2.015 → 1.942", "Al1–O7 1.877 → 1.939"], "columns": "atom | place at x = 0, in Å from the defect's middle | move to x = 1, in Å | moments at x = 0 and 1, in μB", "nearest_atoms": ["F1 | 0.18 0.94 0.10 | 0.07 0.18 0.30 | 0.00 0.05", "Hf1 | 0.30 -1.08 0.29 | -0.04 0.09 -0.01 | 0.00 0.52", "Al1 | 0.58 1.74 -1.34 | -0.10 -0.17 0.06 | 0.00 0.07", "Al2 | -1.91 0.09 -1.65 | 0.08 0.02 0.01 | 0.00 0.02", "O1 | -0.38 -2.84 -0.43 | 0.00 0.03 0.00 | 0.00 0.00", "O2 | 2.21 -1.06 -0.44 | 0.02 0.01 -0.01 | 0.00 0.03", "Al3 | -2.09 0.13 0.91 | 0.02 0.03 0.04 | 0.00 0.10", "O3 | -1.08 -1.19 1.85 | -0.03 0.00 0.04 | 0.00 0.05", "O4 | 1.27 0.02 1.90 | 0.05 -0.05 0.05 | 0.00 0.00", "O5 | 2.28 1.50 -0.48 | -0.01 -0.04 -0.01 | 0.00 0.00", "O6 | 1.13 -2.53 1.81 | 0.02 -0.02 0.02 | 0.00 0.01", "O7 | -0.29 3.14 -0.45 | -0.04 -0.01 -0.01 | 0.00 0.00", "O8 | -1.26 1.63 1.81 | -0.06 0.02 0.07 | 0.00 0.01", "Al4 | 0.43 1.53 2.62 | 0.00 -0.02 -0.05 | 0.00 0.00", "O9 | 1.17 0.28 -2.51 | 0.06 0.01 -0.12 | 0.00 0.04", "O10 | 1.20 2.87 -2.61 | -0.01 -0.06 0.03 | 0.00 0.00", "Al5 | 0.44 1.52 -3.91 | 0.01 0.00 0.01 | 0.00 0.00"]}, "curves_in_HSE06": {"columns": "x | Q in u½Å | the cell's energy in eV above its own minimum, of F_O–Hf_Al(0) | of F_O–Hf_Al(-1). Brackets mark a point that the curve leaves out, as one charge's electrons are changing their state there or before it, and a dash one that wasn't obtained.", "points": ["-1.39 | -3.73 | 2.615 | –", "-1.04 | -2.80 | 1.415 | (3.358)", "-0.70 | -1.88 | 0.615 | 2.290", "-0.36 | -0.96 | 0.153 | 1.439", "0.00 | 0.00 | 0.000 | 0.793", "0.25 | 0.67 | 0.070 | 0.459", "0.50 | 1.35 | 0.274 | 0.213", "0.75 | 2.02 | 0.601 | 0.056", "1.00 | 2.69 | 1.050 | 0.000", "1.40 | 3.77 | 2.030 | 0.170", "1.74 | 4.68 | 3.152 | 0.633", "2.06 | 5.55 | 4.548 | 1.437", "2.37 | 6.39 | 6.285 | 2.650"]}, "host_crystal": {"primitive_cell_Å": ["-4.7596 0.0000 0.0000", "2.3798 -4.1219 0.0000", "-2.3798 1.3740 4.3321"], "supercell_matrix": [[-2, -3, -1], [0, 2, -1], [3, 0, -1]], "nearest_image_Å": 12.7, "means_over_directions_in_r²SCAN": {"optical_permittivity": 3.1, "static_permittivity": 10.1, "mean_longitudinal_optical_phonon_meV": 108}, "masses_of_one_band_and_valley_in_HSE06": {"electron": {"density_of_states": 0.38, "harmonic_mean": 0.38}, "hole": {"density_of_states": 2.1, "harmonic_mean": 0.9}}}, "notes_on_the_results": {"notes_with_values_in_HSE06_unless_they_name_another_method": ["This F_O–Hf_Al(0) lies 0.10 eV above the lowest that was found at that charge, and so is metastable. The level between the two charges' lowest states is at 6.65 eV from the valence band's edge.", "In F_O–Hf_Al(0), F has left its site.", "In F_O–Hf_Al(-1), F has left its site."]}, "run_times": ["HSE06 relaxation and search for lower electronic states in our DFT code, 4 runs (190 atoms): 37 to 44 s each on one H100.", "HSE06 in our DFT code: both charges' relaxations, the points of both curves, and the searches for lower electronic states (190 atoms): 194 s on one H100.", "HSE06 relaxation of the perfect supercell, and band edges in the primitive cell, in our DFT code (190 atoms): 22 s on one H200.", "HSE06 electron–phonon couplings with the band edges in our DFT code (190 atoms): 101 s on one H100.", "DD-r²SCAN in our DFT code: both charges' relaxations, the points of both curves, and the searches for lower electronic states (190 atoms): 316 s on one H100.", "DD-r²SCAN relaxation of the perfect supercell, and band edges in the primitive cell, in our DFT code (190 atoms): 15 s on one H100.", "HISS in our DFT code: both charges' relaxations, the points of both curves, and the searches for lower electronic states (190 atoms): 369 s on one H100.", "HISS relaxation of the perfect supercell, and band edges in the primitive cell, in our DFT code (190 atoms): 28 s on one H200.", "r²SCAN in our DFT code: both charges' relaxations, the points of both curves, and the searches for lower electronic states (190 atoms): 940 s on 32 vCPUs (AMD EPYC 9755).", "r²SCAN relaxation of the perfect supercell, and band edges in the primitive cell, in our DFT code (190 atoms): 20 s on 32 vCPUs (Intel Xeon)."]}